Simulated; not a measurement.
{"formula": "Nb6FeP2", "space_group": "P-62m", "property": "relaxed structure and formation energy", "method": {"name": "r²SCAN", "program": "dft", "known_error": "On magnetic metals in our tests, it missed measured formation enthalpies by 0.08 eV per atom and volumes by 2% on average. Its competing phases and elements may have used any of our builds. Put on one zero, their energies agreed within 0.13 meV per atom in nine of ten, but about one magnetic run in fifty ended in another state."}, "notes": ["A learned potential took the relaxation's first steps, and DFT finished it. No distortion of lower symmetry was looked for, except any that an order of spins or orbitals brings, so the crystal may be unstable against one.", "The hull is built from a list of measured and predicted phases of these elements, in the same method. Most of those were relaxed by a learned potential and then loosely by DFT, which in a few left the potential's cell as it was.", "In our tests the cohesive energies of 22 transition metals missed by 0.4 eV per atom on average, and a compound carries its elements' errors in proportion.", "The states at the Fermi level are averaged over about 0.1 eV.", "A label such as Nb1 counts that element's sites, in the structure's order.", "The formation energy is relative to bcc Nb, ferromagnetic bcc Fe and black P (measured enthalpies usually start from red P or else from white P, which lies higher).", "Our list of phases has no other structure of this formula, so none was compared.", "r²SCAN puts the magnetic metals Cr, Fe and Co too low in energy beside many of their compounds, so one that has been made can seem unstable, most of all where that element is among its competing phases. In our tests, the formation energies of CoSb, Co₂P, Zr₂Co, HfCo₂, FeGe, FeSi and Cr₃Si lay about 0.1 to 0.2 eV per atom above measured ones, but those of Pt's alloys with Cr or Fe (CrPt₃, FePt, FePt₃ and Fe₃Pt) lay about as far below.", "r²SCAN can give a metal moments that are too large, or that the real one lacks, and can choose the wrong order."], "values": {"formation_energy_eV_per_atom": -0.537, "energy_above_hull_meV_per_atom": 110, "cohesive_energy_eV_per_atom": 6.1, "band_gap_eV": 0.0, "states_at_fermi_level_per_eV_per_atom": 0.66, "unenhanced_sommerfeld_coefficient_mJ_per_K2_per_mol_of_atoms": 1.56, "density_g_per_cm3": 7.87, "volume_Å3_per_atom": 15.83, "magnetic_order": "antiferromagnetic", "kind_of_order_is_decided_in_this_method": true, "net_moment_μB_per_formula_unit": 0.0, "dimensions_of_bonding": 3, "is_polar": false, "nearest_neighbours_Å": {"Nb–Fe": 2.45, "Nb–P": 2.63}, "neighbours": {"Nb1": "4 P at 2.69 Å, 8 Nb (2 at 2.84, 4 at 3.06 and 2 at 3.43 Å) and 1 Fe at 2.90 Å", "Nb2": "2 Fe at 2.45 Å, 2 P at 2.63 Å and 10 Nb (8 at 2.84 to 3.06 and 2 at 3.43 Å)", "Fe": "9 Nb (6 at 2.45 and 3 at 2.90 Å)", "P": "9 Nb (3 at 2.63 and 6 at 2.69 Å)"}, "shortest_distances_of_other_pairs_Å": {"Fe–Fe": 3.43}, "lowest_mixture_of_other_formulas": [{"formula": "Nb3P", "space_group": "P4_2/n", "share_of_atoms": 0.889, "formation_energy_eV_per_atom": -0.727, "structure_is_from": "the Materials Project"}, {"formula": "Fe", "share_of_atoms": 0.111}], "energy_above_that_mixture_meV_per_atom": 110}, "structure": {"cell": {"a": 6.929, "c": 3.426}, "sites": [["Nb", "3f", 0.4193, 0, 0], ["Nb", "3g", 0.7468, 0, 0.5], ["Fe", "1a", 0, 0, 0], ["P", "2d", "1/3", "2/3", 0.5]], "relaxed_in": "r²SCAN", "before_relaxation": {"source": "a calculated one from the Alexandria database", "space_group": "P-62m", "cell": {"a": 6.964, "c": 3.44}, "sites": [["Nb", "3f", 0.418, 0, 0], ["Nb", "3g", 0.7469, 0, 0.5], ["Fe", "1a", 0, 0, 0], ["P", "2d", "1/3", "2/3", 0.5]]}}, "notes_on_the_results": {"notes": ["Through its 4 P, Nb1 shares edges with 8 Nb, and corners with 16 Nb (Nb–P–Nb 70 to 140°). Through its 2 P, Nb2 shares edges with 2 Nb, and corners with 12 Nb (Nb–P–Nb 70 to 140°). That count leaves out Fe."]}, "run_times": {"relaxation_and_ground_state": ["The learned potential PET-OMat, first guess at the structure, which DFT may not use (9 atoms): 13 s on 4 vCPUs (AMD EPYC).", "r²SCAN single point, 11 runs (9 atoms): from 13 s (432 k-points, light settings) to 2.6 min (735 k-points, spin-polarised) on 4 vCPUs (Intel Xeon), summing to 8.6 min.", "r²SCAN single point, 12 runs (spin-polarised): from 22 s (18 atoms, 6×6×6 k-mesh, light settings) to 10 min (36 atoms, 240 k-points) on 16 vCPUs (Intel Xeon), summing to 23 min.", "r²SCAN relaxation, 2 runs (9 atoms, 297 k-points, 6 steps): 53 to 57 s each on 4 vCPUs (Intel Xeon).", "r²SCAN relaxation, 7 runs: from 16 s (9 atoms, 735 k-points, 4 steps) to 4.2 min (36 atoms, 72 k-points, spin-polarised, 5 steps) on 16 vCPUs (Intel Xeon), summing to 9.6 min.", "r²SCAN single point with band energies (18 atoms, 480 k-points, bands at 92 k-points, spin-polarised): 91 s on 16 vCPUs (Intel Xeon).", "Together these used 9.7 vCPU-hours."]}}